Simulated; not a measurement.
{"formula": "YCuO2", "space_group": "R-3m", "property": "point defect", "of": {"defect": "interstitial H"}, "method": {"name": "DD-RSH-CAM supercell at one k-point, with the atoms held where r²SCAN left them after a search in PBEsol, and corrected for its size", "program": "VASP 6.6.1, with our DFT code for the band gap and the permittivities, and pydefect 0.10.1 for the correction", "known_error": "Hydrogen's levels were 0.13 eV from measured ones on average in eight semiconductors, though in wide gaps it came out deep where a shallow state is also seen."}, "notes": ["Charges from +1 to −1 were calculated, in a supercell of 64 atoms whose images lie 9.9 Å apart. There, at one mean-value k-point, away from Γ, VASP relaxed eleven defect structures with PBEsol, and then, with r²SCAN, the best at each charge that the defect held. A relaxation stops, often at its first step in the second functional, once it is predicted to gain under 4 meV more in the first or 8 meV in the second, and that gain is counted. One that runs out of steps may have up to 50 meV left. The size correction (after Kumagai and Oba) uses a static permittivity of 7.7 to 11.7 by axis.", "Only its likeliest places were calculated, so a lower one may have been missed. Only the nearest neighbours are listed, so longer bonds may be left out.", "The remaining notes are on the crystal's structure and ground state.", "r²SCAN binds monovalent Cu in oxides too weakly against divalent Cu and the metal, by about 0.1 eV for each Cu atom in our test against measurement. So it makes Cu₂O unstable against CuO and Cu, though the real one is stable.", "r²SCAN puts Cu's and Ag's filled d levels too high, so such a compound's gap is typically 0.8 to 1.5 eV too narrow, and can close."], "caution": "Some of these results are doubtful; see the notes after them.", "values": {"host_band_gap_eV": 4.99, "stable_charges": [1, 0, -1], "transition_levels": [{"charges": "+1/0", "above_valence_band_eV": 2.41, "below_conduction_band_eV": 2.58}, {"charges": "0/-1", "above_valence_band_eV": 2.98, "below_conduction_band_eV": 2.01}]}, "structure": {"cell": {"a": 3.533, "c": 17}, "sites": [["Y", "3a", 0, 0, 0], ["Cu", "3b", 0, 0, 0.5], ["O", "6c", 0, 0, 0.3936]], "relaxed_in": "r²SCAN", "starting_structure": "a calculated one from the Materials Project"}, "ground_state": {"method": "r²SCAN", "program": "our DFT code", "energy_above_hull_meV_per_atom": 21, "magnetic_order": "none"}, "notes_on_the_results": {"notes": ["VASP then ran DD-RSH-CAM on three of the defect's structures and on the perfect cell, with the atoms held. Those are the states that were stable in r²SCAN or might become so, and the hybrid hasn't tested any other charge. The valence-band top is the perfect cell's highest level, moved by r²SCAN's step from its k-point to the true top, and the gap of 5.0 eV is DD-RSH-CAM's by our DFT code. DD-RSH-CAM's share of exact exchange falls from 100% at short range to 22% at long range, which is the inverse of the crystal's electronic permittivity, and is half way between at 0.4 Å. In our tests DD-RSH-CAM gives Cu₂O its measured gap, but makes those of CuCl, CuBr and CuI 0.5 to 0.8 eV too wide.", "As the Fermi level rises through the gap, the defect's charge goes from +1 to 0, then −1. (+1/0) lies 2.41 eV above the valence-band top and 2.58 eV below the conduction-band bottom. (0/−1) lies 2.98 eV above the valence-band top and 2.01 eV below the conduction-band bottom.", "Counting from the valence-band top, the study from r²SCAN's energies, in HSE06's gap of 3.9 eV, has (+1/0) at 1.38 eV; (0/−1) at 2.28 eV. That puts (+1/0) 2.53 eV and (0/−1) 1.63 eV below HSE06's conduction-band bottom.", "At a charge of +1, it has 1 O at 1.00 Å. At a charge of 0, with one unpaired electron and 48% of the atoms' spin on one Cu, it has 3 Cu at 1.75 Å. At a charge of −1, it has 3 Cu at 1.74 to 1.78 Å and 1 Y at 2.34 Å.", "At a charge of 0, DD-RSH-CAM leaves a force of 0.8 eV/Å, net of any in the perfect cell, on an atom, so that state might gain up to some tenths of an eV by relaxing.", "Another form of this crystal is 1 meV per atom lower, so this one may be unstable to a distortion that this supercell can't hold."]}, "run_times": {"this_property": ["Our DFT code, r²SCAN DFPT permittivity and Born charges with their ground state (4 atoms, 256 k-points, further k-points of its own for the field's response): 34 s on 4 vCPUs (AMD EPYC 7R43).", "Our DFT code, RPA@r²SCAN dielectric matrix at one q-point with its ground state (4 atoms, 16 k-points, 550 empty bands, 150 eV screening cutoff): 4 s on 4 vCPUs (AMD EPYC).", "Our DFT code, DD-RSH-CAM single point (4 atoms, 196 k-points): 12 s on 16 vCPUs (AMD EPYC).", "Our DFT code, DD-RSH-CAM's screened stand-in single point with band energies (4 atoms, 196 k-points, bands at 3 k-points): 25 s on 16 vCPUs (AMD EPYC).", "Our DFT code, r²SCAN single point (4 atoms, 196 k-points): 4 s on 4 vCPUs (AMD EPYC).", "Our DFT code, HSE06 single point with band energies, 2 runs (4 atoms, 196 k-points): 15 s (bands at 1 k-point) and 17 s (bands at 3 k-points) on 16 vCPUs (AMD EPYC).", "Our DFT code, r²SCAN single point with band energies (4 atoms, 320 k-points, bands at 4 k-points): 4 s on 4 vCPUs (AMD EPYC).", "Our DFT code, r²SCAN DFPT Γ-point phonons, permittivity and Born charges with their ground state (4 atoms, 256 k-points, further k-points of its own for the field's response): 19 s on 4 vCPUs (AMD EPYC).", "pydefect, finite-size charge corrections, 13 runs: 2 to 3 s each on 4 vCPUs (AMD EPYC), summing to 37 s.", "Its runs, timed or not, include those on the perfect crystal, and the semilocal search for the defect's structures."]}}